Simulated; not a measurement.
{"formula": "AuF", "space_group": "I4_1/amd", "property": "effective masses", "method": {"name": "r²SCAN without spin–orbit coupling or phonons, as the bare bands' conductivity masses, averaged over each edge's carriers at 300 K", "program": "The DFT code and BoltzTraP2 26.3.1"}, "notes": ["A carrier's mass is the harmonic mean over directions.", "The distance to the next band is the least at one k-point, among the states within 0.1 eV of the edge.", "Spin–orbit coupling on its heavy atoms can change the masses markedly.", "The remaining notes are on the crystal's structure and ground state.", "With spin–orbit coupling a gap in r²SCAN is usually too narrow, so it needn't be nearer the real one than the gap without."], "caution": "Some of these results are doubtful; see the notes after them.", "structure": {"origin_choice": 2, "cell": {"a": 6.539, "c": 7.237}, "sites": [["Au", "8c", 0, 0, 0], ["F", "8e", 0, 0.25, 0.1745]], "relaxed_in": "r²SCAN", "starting_structure": "a calculated one from the Open Quantum Materials Database"}, "values": {"electron_mass_mₑ": 1.5, "electron_masses_by_direction_mₑ": {"in the ab plane": 1.6, "along c": 1.3}, "electron_density_of_states_mass_mₑ": 1.5, "effective_density_of_conduction_states_at_300_K_per_cm3": 4.5e+19, "conduction_bottom_at": "Γ", "distance_to_the_next_conduction_band_eV": 1.58, "hole_mass_mₑ": 1.8, "hole_masses_by_direction_mₑ": {"in the ab plane": 1.9, "along c": 1.5}, "hole_density_of_states_mass_mₑ": 4.9, "effective_density_of_valence_states_at_300_K_per_cm3": 2.7e+20, "valence_top_at": "Γ", "distance_to_the_next_valence_band_eV": 0.0}, "ground_state": {"method": "r²SCAN", "program": "dft", "energy_above_hull_meV_per_atom": 164, "magnetic_order": "none"}, "notes_on_the_results": {"notes": ["Three bands meet at the valence top, to within 5 meV.", "The gap of these bands, 0.76 eV, is well under HSE06's with spin–orbit coupling, 1.38, so their edges may be other states than the real ones, or have other shapes.", "The remaining notes are on the crystal's structure and ground state.", "Another structure of this formula, one from OQMD in space group Pnma, lies 134 meV per atom below the crystal.", "In our tests on compounds of Rh, Ir, Pd, Pt or Au with oxygen or a halogen, so narrow a gap in r²SCAN was typically 45 to 65% narrower than HSE06's, which may itself be too wide."], "on_the_method": {"known_error": "These bands' gap is far from HSE06's, which our tests don't cover, and a light band's mass can then be off by a factor of two or more."}}, "run_times": {"this_property": ["r²SCAN single point with band energies (8 atoms, 192 k-points, bands at 40 k-points): 10 s on 4 vCPUs (AMD EPYC).", "r²SCAN single point with band energies, 5 runs (8 atoms, 192 k-points): from 7 s (bands at 212 k-points) to 12 s (bands at 320 k-points) on 16 vCPUs (AMD EPYC), summing to 49 s.", "BoltzTraP2, band interpolation and Boltzmann transport (8 atoms, 4 bands, 719 irreducible k-points): 25 s on 4 vCPUs (AMD EPYC).", "Together these used 15 vCPU-minutes."]}}